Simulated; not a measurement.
{"formula": "Sc6RhAu5", "space_group": "Cmmm", "property": "relaxed structure and formation energy", "method": {"name": "r²SCAN", "program": "our DFT code", "known_error": "On alloys and other crystals with few anions or none in our tests, it missed measured formation enthalpies by 0.05 eV per atom and volumes by 1.5% on average. Its competing phases and elements may have used any of our builds. Put on one zero, their energies agreed within 0.13 meV per atom in nine of ten, but about one magnetic run in fifty ended in another state."}, "notes": ["A learned potential took the relaxation's first steps, and DFT finished it. No distortion of lower symmetry was looked for, except any that an order of spins or orbitals brings, so the crystal may be unstable against one.", "The values with spin–orbit coupling rest on a further run, with no atom moved. All the others leave it out. In our tests on six compounds, our DFT code and VASP differed by 0.01 eV per atom on average in the coupling's effect on the formation energy.", "The hull is built from a list of measured and predicted phases of these elements, in the same method. Most of those were relaxed by a learned potential and then loosely by DFT, which in a few left the potential's cell as it was.", "In our tests the cohesive energies of 22 transition metals missed by 0.4 eV per atom on average, and a compound carries its elements' errors in proportion.", "The states at the Fermi level are averaged over about 0.1 eV.", "A label such as Sc1 counts that element's sites, in the structure's order.", "The formation energy is relative to hcp Sc (ferromagnetic in r²SCAN, unlike the real metal; the moments lower that metal by about 40 meV per Sc atom), fcc Rh and fcc Au.", "Our list of phases has no other structure of this formula, so none was compared."], "structure": {"cell": {"a": 4.753, "b": 14.306, "c": 6.687}, "sites": [["Sc", "4k", 0, 0, 0.2472], ["Sc", "8n", 0, 0.3362, 0.2438], ["Rh", "2b", 0.5, 0, 0], ["Au", "2c", 0.5, 0, 0.5], ["Au", "4i", 0, 0.1578, 0], ["Au", "4j", 0, 0.1712, 0.5]], "relaxed_in": "r²SCAN", "before_relaxation": {"source": "a calculated one from the Alexandria database", "space_group": "Cmmm", "cell": {"a": 4.757, "b": 14.324, "c": 6.789}, "sites": [["Sc", "4k", 0, 0, 0.2433], ["Sc", "8n", 0, 0.3366, 0.2451], ["Rh", "2b", 0.5, 0, 0], ["Au", "2c", 0.5, 0, 0.5], ["Au", "4i", 0, 0.163, 0], ["Au", "4j", 0, 0.1677, 0.5]]}}, "values": {"formation_energy_eV_per_atom": -0.872, "energy_above_hull_meV_per_atom": 24, "cohesive_energy_eV_per_atom": 4.77, "band_gap_eV": 0.0, "states_at_fermi_level_per_eV_per_atom": 0.6, "unenhanced_sommerfeld_coefficient_mJ_per_K2_per_mol_of_atoms": 1.4, "density_g_per_cm3": 9.91, "volume_Å3_per_atom": 18.95, "magnetic_order": "none", "formation_energy_with_spin_orbit_eV_per_atom": -0.904, "band_gap_with_spin_orbit_eV": 0.0, "states_at_fermi_level_with_spin_orbit_per_eV_per_atom": 0.56, "dimensions_of_bonding": 3, "is_polar": false, "nearest_neighbours_Å": {"Sc–Au": 2.8, "Sc–Rh": 2.85}, "neighbours": {"Sc1": "6 Au (2 at 2.80, 2 at 2.92 and 2 at 2.98 Å), 2 Rh at 2.89 Å and 6 Sc (1 at 3.31, 4 at 3.34 and 1 at 3.38 Å)", "Sc2": "1 Rh at 2.85 Å, 7 Au at 2.88 to 3.03 Å and 6 Sc (1 at 3.26, 2 at 3.34 and 3 at 3.43 Å)", "Rh": "8 Sc (4 at 2.85 and 4 at 2.89 Å) and 6 Au (4 at 3.28 and 2 at 3.34 Å)", "Au1": "8 Sc (4 at 2.90 and 4 at 2.92 Å), 2 Rh at 3.34 Å and 4 Au at 3.41 Å", "Au2": "8 Sc (2 at 2.80, 4 at 2.88 and 2 at 3.03 Å), 2 Rh at 3.28 Å and 2 Au at 3.35 Å", "Au3": "8 Sc (2 at 2.92, 4 at 2.93 and 2 at 2.98 Å) and 6 Au (2 at 3.28, 2 at 3.35 and 2 at 3.41 Å)"}, "lowest_mixture_of_other_formulas": [{"formula": "ScAu", "space_group": "Cmcm", "share_of_atoms": 0.833, "formation_energy_eV_per_atom": -0.86, "structure_is_by_analogy": true}, {"formula": "ScRh", "space_group": "Pm-3m", "share_of_atoms": 0.167, "formation_energy_eV_per_atom": -1.075, "structure_is_from": "the Materials Project"}], "energy_above_that_mixture_meV_per_atom": 24}, "notes_on_the_results": {"notes": ["The ScAu in the mixture lies 5 meV per atom below a measured form, which is in space group Pm-3m (COD 1510291).", "No lower state came from starting with parallel or opposed spins."]}, "run_times": {"relaxation_and_ground_state": ["The learned potential PET-MAD, first guess at the structure, which DFT may not use (12 atoms): 14 s on 4 vCPUs (Intel Xeon).", "Our DFT code, r²SCAN single point, 11 runs (12 atoms): from 10 s (144 k-points, light settings) to 47 s (144 k-points, spin-polarised, light settings) on 4 vCPUs (AMD EPYC), summing to 5.4 min.", "Our DFT code, r²SCAN single point, 2 runs (spin-polarised, light settings): 16 s (12 atoms, 144 k-points) and 19 s (24 atoms, 80 k-points) on 16 vCPUs (AMD EPYC).", "Our DFT code, r²SCAN relaxation, 2 runs (12 atoms, 5 steps): 13 s (162 k-points) and 18 s (384 k-points) on 16 vCPUs (AMD EPYC).", "Our DFT code, r²SCAN single point with band energies (12 atoms, 192 k-points, bands at 190 k-points): 16 s on 16 vCPUs (AMD EPYC).", "Our DFT code, r²SCAN single point with density of states (12 atoms, 72 k-points, 576-point k-mesh for the density of states): 9 s on 16 vCPUs (AMD EPYC).", "Our DFT code, r²SCAN+SOC single point with density of states (12 atoms, 72 k-points, 576-point k-mesh for the density of states): 35 s on 16 vCPUs (AMD EPYC).", "Together these used 56 vCPU-minutes."]}}